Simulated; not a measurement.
{"material": "monolayer antimonene on Cr(110)", "family": "contacts to monolayer semiconductors", "design": {"channel": "antimonene", "contact": "Cr", "face": null}, "system": "monolayer antimonene on Cr(110)", "channel": "antimonene", "contact": "Cr", "contact_structure": "bcc", "contact_face": "(110)", "method": "One unstrained sheet on a slab of the contact, relaxed in r²SCAN+rVV10 by our DFT code, with 0.1 eV of Gaussian smearing, from a structure that the learned potential PET-MAD had chosen and relaxed. The free sheet's HSE06 band edges, with spin–orbit shifts from r²SCAN in VASP, are placed by the electrostatic potential at the sheet's innermost atoms. The values are the cells' weighted mean.", "check_against_measurements": {"summary": "Against published spectra of 18 monolayers on clean conductors (such as those of Bruix et al.), hole barriers were 0.20 eV off (root mean square, and 0.64 at worst), and the change from one channel to another 0.13 eV off, while three monolayer transistors' electron barriers (Xing et al. and Liu et al.) were 0.16 to 0.63 eV under the calculated ones. The change from one contact to another is much less sure: in those spectra it was 0.23 eV off, no better than predicting no change (0.20), and in devices, mostly of thicker flakes that were calculated as one sheet, it was 0.34 eV off against 0.42, a gain that rests on one laboratory's series, with only 5 of 14 large calculated changes measured at half their size or more. One more measured contact gave no result, as its relaxation didn't settle. A later comparison, with one spectrum each of MoSSe, WSSe, PtTe₂, phosphorene, arsenene and PbI₂ (such as that of Sakano et al.), was worse: their hole barriers were 0.38 eV off (0.73 for phosphorene), and a change of channel 0.41 eV, against 0.73 for predicting none. Beyond those, only the dichalcogenides of Mo and W, PtSe₂, InSe and GaSe were compared. The other properties, the metallic compounds and most of the other contacts weren't.", "properties": {"electron barrier": {"bar": "missed, with an error of 0.23 eV in a change of contact in spectra, against 0.20 for predicting no change, though it met the bar in devices and, over all the spectra, for a change of channel", "least_change_taken_as_resolved": "0.45 eV"}, "hole barrier": {"bar": "missed, with an error of 0.23 eV in a change of contact in spectra, against 0.20 for predicting no change, though it met the bar in devices and, over all the spectra, for a change of channel", "least_change_taken_as_resolved": "0.45 eV"}}, "failed": {"a barrier's change between two contacts, against spectra": "an error in a change of 0.23 eV, against a bar of 0.40 and 0.20 for predicting no change, though it beat that against devices"}}, "limits": "This is an ideal, clean and static contact to an undoped sheet, unlike a metal that is evaporated straight onto one. The free sheet's edges are moved rigidly, which leaves out the contact's screening of the gap and the mixing of their states. Barriers read from transistors can be far lower. Only pure Fe, Co and Ni have spin, and no charge density wave is looked for, though a contact's free top layer can relax into one. The sheet can shift one thin slab's work function by up to about 0.3 eV.", "caution": "Some of these results are doubtful; see the notes after them.", "definitions": "The electron barrier is the sheet's conduction edge less the Fermi level, and the hole barrier the Fermi level less its valence edge. The spacing is between the two facing planes of atoms. The work of separation parts the two without letting either relax.", "free_sheet": {"structure": "buckled honeycomb", "lattice_A": [4.071, 4.071], "ionisation_energy_eV": 4.9, "electron_affinity_eV": 3.431}, "values": {"electron_barrier_eV": 0.812, "hole_barrier_eV": 0.657, "work_function_of_slab_underside_eV": 4.954, "vacuum_level_change_on_adding_sheet_eV": -0.611, "rigid_work_of_separation_J_per_m2": 1.798, "spacing_between_outer_planes_A": 2.392}, "cells": [{"contact_thickness": "5 planes", "contact_strains": [0.0197, -0.0009], "area_A2": 57.4, "weight": 0.5, "values": {"electron_barrier_eV": 0.816, "hole_barrier_eV": 0.653, "work_function_of_slab_underside_eV": 4.944, "vacuum_level_change_on_adding_sheet_eV": -0.599, "rigid_work_of_separation_J_per_m2": 1.804, "spacing_between_outer_planes_A": 2.393}, "largest_force_eV_per_A": 0.017, "structure_from_learned_potential": {"cell_A": [[4.071, 0.0, 0.0], [0.0, 14.101, 0.0], [0.0, 0.0, 25.889]], "symbols": ["Sb", "Sb", "Sb", "Sb", "Sb", "Sb", "Sb", "Sb", "Cr", "Cr", "Cr", "Cr", "Cr", "Cr", "Cr", "Cr", "Cr", "Cr", "Cr", "Cr", "Cr", "Cr", "Cr", "Cr", "Cr", "Cr", "Cr", "Cr", "Cr", "Cr", "Cr", "Cr", "Cr", "Cr", "Cr", "Cr", "Cr", "Cr", "Cr", "Cr", "Cr", "Cr", "Cr", "Cr", "Cr", "Cr", "Cr", "Cr", "Cr", "Cr", "Cr", "Cr", "Cr", "Cr", "Cr", "Cr", "Cr", "Cr"], "positions_A": [[3.15, 14.21, 17.203], [5.271, 15.414, 18.889], [4.858, 17.756, 17.155], [6.895, 18.873, 18.887], [3.367, 21.204, 17.152], [5.338, 22.405, 18.83], [5.537, 24.852, 17.152], [7.552, 25.957, 18.888], [0.024, 0.003, 14.794], [2.034, 1.432, 14.834], [0.0, 2.81, 14.798], [2.05, 4.252, 14.808], [-0.001, 5.65, 14.852], [2.009, 7.061, 14.817], [-0.0, 8.495, 14.816], [2.035, 9.867, 14.776], [-0.005, 11.301, 14.829], [2.038, 12.707, 14.87], [0.0, 12.691, 12.882], [2.035, 0.0, 12.882], [0.0, 1.41, 12.882], [2.035, 2.82, 12.882], [0.0, 4.23, 12.882], [2.035, 5.64, 12.882], [0.0, 7.05, 12.882], [2.035, 8.461, 12.882], [0.0, 9.871, 12.882], [2.035, 11.281, 12.882], [0.0, 11.281, 10.868], [2.035, 12.691, 10.868], [0.0, 14.101, 10.868], [2.035, 1.41, 10.868], [0.0, 2.82, 10.868], [2.035, 4.23, 10.868], [0.0, 5.64, 10.868], [2.035, 7.05, 10.868], [0.0, 8.461, 10.868], [2.035, 9.871, 10.868], [0.0, 9.871, 8.878], [2.035, 11.281, 8.878], [0.0, 12.691, 8.878], [2.035, 14.101, 8.878], [0.0, 1.41, 8.878], [2.035, 2.82, 8.878], [0.0, 4.23, 8.878], [2.035, 5.64, 8.878], [0.0, 7.05, 8.878], [2.035, 8.461, 8.878], [0.0, 8.461, 7.0], [2.035, 9.871, 7.0], [0.0, 11.281, 7.0], [2.035, 12.691, 7.0], [0.0, 0.0, 7.0], [2.035, 1.41, 7.0], [0.0, 2.82, 7.0], [2.035, 4.23, 7.0], [0.0, 5.64, 7.0], [2.035, 7.05, 7.0]]}, "structure_after_dft": {"cell_A": [[4.071, 0.0, 0.0], [0.0, 14.101, 0.0], [0.0, 0.0, 25.889]], "symbols": ["Sb", "Sb", "Sb", "Sb", "Sb", "Sb", "Sb", "Sb", "Cr", "Cr", "Cr", "Cr", "Cr", "Cr", "Cr", "Cr", "Cr", "Cr", "Cr", "Cr", "Cr", "Cr", "Cr", "Cr", "Cr", "Cr", "Cr", "Cr", "Cr", "Cr", "Cr", "Cr", "Cr", "Cr", "Cr", "Cr", "Cr", "Cr", "Cr", "Cr", "Cr", "Cr", "Cr", "Cr", "Cr", "Cr", "Cr", "Cr", "Cr", "Cr", "Cr", "Cr", "Cr", "Cr", "Cr", "Cr", "Cr", "Cr"], "positions_A": [[3.372, 14.119, 17.239], [5.449, 15.332, 18.894], [5.046, 17.627, 17.154], [7.097, 18.8, 18.836], [3.06, 21.172, 17.166], [5.048, 22.333, 18.856], [5.386, 24.694, 17.157], [7.409, 25.826, 18.857], [0.01, 0.001, 14.772], [2.047, 1.412, 14.815], [-0.023, 2.819, 14.768], [2.053, 4.237, 14.784], [0.009, 5.632, 14.792], [2.01, 7.056, 14.769], [-0.006, 8.462, 14.812], [2.056, 9.871, 14.754], [-0.01, 11.287, 14.8], [2.028, 12.688, 14.789], [0.0, 12.691, 12.874], [2.035, 0.0, 12.874], [0.0, 1.41, 12.874], [2.035, 2.82, 12.874], [0.0, 4.23, 12.874], [2.035, 5.64, 12.874], [0.0, 7.05, 12.874], [2.035, 8.461, 12.874], [0.0, 9.871, 12.874], [2.035, 11.281, 12.874], [0.0, 11.281, 10.887], [2.035, 12.691, 10.887], [0.0, 14.101, 10.887], [2.035, 1.41, 10.887], [0.0, 2.82, 10.887], [2.035, 4.23, 10.887], [0.0, 5.64, 10.887], [2.035, 7.05, 10.887], [0.0, 8.461, 10.887], [2.035, 9.871, 10.887], [0.0, 9.871, 8.892], [2.035, 11.281, 8.892], [0.0, 12.691, 8.892], [2.035, 14.101, 8.892], [0.0, 1.41, 8.892], [2.035, 2.82, 8.892], [0.0, 4.23, 8.892], [2.035, 5.64, 8.892], [0.0, 7.05, 8.892], [2.035, 8.461, 8.892], [0.0, 8.461, 7.007], [2.035, 9.871, 7.007], [0.0, 11.281, 7.007], [2.035, 12.691, 7.007], [0.0, 0.0, 7.007], [2.035, 1.41, 7.007], [0.0, 2.82, 7.007], [2.035, 4.23, 7.007], [0.0, 5.64, 7.007], [2.035, 7.05, 7.007]]}}, {"contact_thickness": "6 planes", "contact_strains": [0.0197, -0.0009], "area_A2": 57.4, "weight": 0.5, "values": {"electron_barrier_eV": 0.807, "hole_barrier_eV": 0.662, "work_function_of_slab_underside_eV": 4.964, "vacuum_level_change_on_adding_sheet_eV": -0.622, "rigid_work_of_separation_J_per_m2": 1.793, "spacing_between_outer_planes_A": 2.391}, "largest_force_eV_per_A": 0.035, "structure_from_learned_potential": {"cell_A": [[4.071, 0.0, 0.0], [0.0, 14.101, 0.0], [0.0, 0.0, 27.883]], "symbols": ["Sb", "Sb", "Sb", "Sb", "Sb", "Sb", "Sb", "Sb", "Cr", "Cr", "Cr", "Cr", "Cr", "Cr", "Cr", "Cr", "Cr", "Cr", "Cr", "Cr", "Cr", "Cr", "Cr", "Cr", "Cr", "Cr", "Cr", "Cr", "Cr", "Cr", "Cr", "Cr", "Cr", "Cr", "Cr", "Cr", "Cr", "Cr", "Cr", "Cr", "Cr", "Cr", "Cr", "Cr", "Cr", "Cr", "Cr", "Cr", "Cr", "Cr", "Cr", "Cr", "Cr", "Cr", "Cr", "Cr", "Cr", "Cr", "Cr", "Cr", "Cr", "Cr", "Cr", "Cr", "Cr", "Cr", "Cr", "Cr"], "positions_A": [[3.147, 14.216, 19.195], [5.269, 15.417, 20.883], [4.849, 17.76, 19.148], [6.887, 18.876, 20.879], [3.362, 21.204, 19.144], [5.331, 22.404, 20.822], [5.541, 24.85, 19.145], [7.555, 25.963, 20.876], [0.025, 0.003, 16.787], [2.034, 1.433, 16.826], [0.002, 2.809, 16.79], [2.052, 4.25, 16.803], [0.002, 5.647, 16.846], [2.01, 7.06, 16.808], [-0.001, 8.492, 16.807], [2.034, 9.868, 16.768], [-0.008, 11.301, 16.823], [2.036, 12.708, 16.863], [0.0, 12.691, 14.877], [2.035, 0.0, 14.877], [0.0, 1.41, 14.877], [2.035, 2.82, 14.877], [0.0, 4.23, 14.877], [2.035, 5.64, 14.877], [0.0, 7.05, 14.877], [2.035, 8.461, 14.877], [0.0, 9.871, 14.877], [2.035, 11.281, 14.877], [0.0, 11.281, 12.863], [2.035, 12.691, 12.863], [0.0, 14.101, 12.863], [2.035, 1.41, 12.863], [0.0, 2.82, 12.863], [2.035, 4.23, 12.863], [0.0, 5.64, 12.863], [2.035, 7.05, 12.863], [0.0, 8.461, 12.863], [2.035, 9.871, 12.863], [0.0, 9.871, 10.87], [2.035, 11.281, 10.87], [0.0, 12.691, 10.87], [2.035, 14.101, 10.87], [0.0, 1.41, 10.87], [2.035, 2.82, 10.87], [0.0, 4.23, 10.87], [2.035, 5.64, 10.87], [0.0, 7.05, 10.87], [2.035, 8.461, 10.87], [0.0, 8.461, 8.875], [2.035, 9.871, 8.875], [0.0, 11.281, 8.875], [2.035, 12.691, 8.875], [0.0, 0.0, 8.875], [2.035, 1.41, 8.875], [0.0, 2.82, 8.875], [2.035, 4.23, 8.875], [0.0, 5.64, 8.875], [2.035, 7.05, 8.875], [0.0, 7.05, 7.0], [2.035, 8.461, 7.0], [0.0, 9.871, 7.0], [2.035, 11.281, 7.0], [0.0, 12.691, 7.0], [2.035, 14.101, 7.0], [0.0, 1.41, 7.0], [2.035, 2.82, 7.0], [0.0, 4.23, 7.0], [2.035, 5.64, 7.0]]}, "structure_after_dft": {"cell_A": [[4.071, 0.0, 0.0], [0.0, 14.101, 0.0], [0.0, 0.0, 27.883]], "symbols": ["Sb", "Sb", "Sb", "Sb", "Sb", "Sb", "Sb", "Sb", "Cr", "Cr", "Cr", "Cr", "Cr", "Cr", "Cr", "Cr", "Cr", "Cr", "Cr", "Cr", "Cr", "Cr", "Cr", "Cr", "Cr", "Cr", "Cr", "Cr", "Cr", "Cr", "Cr", "Cr", "Cr", "Cr", "Cr", "Cr", "Cr", "Cr", "Cr", "Cr", "Cr", "Cr", "Cr", "Cr", "Cr", "Cr", "Cr", "Cr", "Cr", "Cr", "Cr", "Cr", "Cr", "Cr", "Cr", "Cr", "Cr", "Cr", "Cr", "Cr", "Cr", "Cr", "Cr", "Cr", "Cr", "Cr", "Cr", "Cr"], "positions_A": [[3.354, 14.122, 19.226], [5.427, 15.327, 20.884], [5.044, 17.63, 19.148], [7.097, 18.821, 20.826], [3.085, 21.179, 19.152], [5.069, 22.333, 20.853], [5.379, 24.696, 19.146], [7.401, 25.829, 20.847], [0.008, 0.002, 16.76], [2.047, 1.412, 16.809], [-0.022, 2.821, 16.76], [2.054, 4.236, 16.779], [0.007, 5.634, 16.786], [2.011, 7.052, 16.761], [-0.008, 8.464, 16.801], [2.056, 9.868, 16.746], [-0.01, 11.288, 16.793], [2.03, 12.685, 16.78], [0.0, 12.691, 14.86], [2.035, 0.0, 14.86], [0.0, 1.41, 14.86], [2.035, 2.82, 14.86], [0.0, 4.23, 14.86], [2.035, 5.64, 14.86], [0.0, 7.05, 14.86], [2.035, 8.461, 14.86], [0.0, 9.871, 14.86], [2.035, 11.281, 14.86], [0.0, 11.281, 12.87], [2.035, 12.691, 12.87], [0.0, 14.101, 12.87], [2.035, 1.41, 12.87], [0.0, 2.82, 12.87], [2.035, 4.23, 12.87], [0.0, 5.64, 12.87], [2.035, 7.05, 12.87], [0.0, 8.461, 12.87], [2.035, 9.871, 12.87], [0.0, 9.871, 10.89], [2.035, 11.281, 10.89], [0.0, 12.691, 10.89], [2.035, 14.101, 10.89], [0.0, 1.41, 10.89], [2.035, 2.82, 10.89], [0.0, 4.23, 10.89], [2.035, 5.64, 10.89], [0.0, 7.05, 10.89], [2.035, 8.461, 10.89], [0.0, 8.461, 8.894], [2.035, 9.871, 8.894], [0.0, 11.281, 8.894], [2.035, 12.691, 8.894], [0.0, 0.0, 8.894], [2.035, 1.41, 8.894], [0.0, 2.82, 8.894], [2.035, 4.23, 8.894], [0.0, 5.64, 8.894], [2.035, 7.05, 8.894], [0.0, 7.05, 7.006], [2.035, 8.461, 7.006], [0.0, 9.871, 7.006], [2.035, 11.281, 7.006], [0.0, 12.691, 7.006], [2.035, 14.101, 7.006], [0.0, 1.41, 7.006], [2.035, 2.82, 7.006], [0.0, 4.23, 7.006], [2.035, 5.64, 7.006]]}}], "notes_on_the_results": {"notes": ["the sheet is chemically bound, by over 1 J/m², so mixed states may lie in its gap, and the barriers only say where the free sheet's edges would lie"]}, "run_times": ["starting structure from the learned potential PET-MAD, 2 runs (58 to 68 atoms): 36 to 61 s each on 16 vCPUs (AMD EPYC).", "r²SCAN+rVV10 relaxation in our DFT code, 2 runs (58 to 68 atoms): 388 to 458 s each on 16 vCPUs (AMD EPYC).", "r²SCAN+rVV10 single point in our DFT code (58 atoms): 102 s on 16 vCPUs (AMD EPYC).", "r²SCAN+rVV10 single points on the whole and its two parts in our DFT code, 2 runs (58 to 68 atoms): 225 to 300 s each on 16 vCPUs (AMD EPYC, Intel Xeon).", "r²SCAN+rVV10 single point in our DFT code (68 atoms): 72 s on 60 vCPUs (AMD EPYC)."]}